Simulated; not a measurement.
{"formula": "Sr5Zn4Ga", "space_group": "P4/mmm", "property": "plasma frequency and Fermi velocity", "method": {"name": "r²SCAN", "program": "The DFT code and BoltzTraP2 26.3.1", "known_error": "In our tests on 28 metals, its plasma frequencies missed the measured ones by 13% in the median and were mostly too high, most of all in the magnets Fe and FeSn, at 1.7 and 2.6 times the measured."}, "notes": ["BoltzTraP2 interpolated the bands from 200 irreducible k-points. The sums over the Fermi surface are at 300 K, without spin–orbit coupling. The plasma frequency is Drude's, unscreened. All electrons are taken to have one mean free path λ, which isn't calculated. Correlations that make electrons heavier are left out."], "values": {"plasma_frequency_eV": 4.41, "rms_fermi_velocity_1e5_m_per_s": 5.79, "resistivity_times_mean_free_path_1e-16_ohm_m2": 16.5, "lowest_plasma_frequency_eV": 4.02, "highest_plasma_frequency_eV": 4.6, "resistivity_times_mean_free_path_along_best_axis_1e-16_ohm_m2": 14.4, "resistivity_times_mean_free_path_along_worst_axis_1e-16_ohm_m2": 23.4}, "structure": {"cell": {"a": 3.875, "c": 19.497}, "sites": [["Sr", "1a", 0, 0, 0], ["Sr", "2g", 0, 0, 0.2005], ["Sr", "2g", 0, 0, 0.4005], ["Zn", "2h", 0.5, 0.5, 0.099], ["Zn", "2h", 0.5, 0.5, 0.3005], ["Ga", "1d", 0.5, 0.5, 0.5]], "relaxed_in": "r²SCAN", "starting_structure": "a calculated one from the Alexandria database"}, "ground_state": {"method": "r²SCAN", "program": "dft", "energy_above_hull_meV_per_atom": 54, "magnetic_order": "none"}, "notes_on_the_results": {"notes": ["The plasma frequency is 4.60 eV in the ab plane and 4.02 along c, with a root mean square of 4.41. On their own k-mesh, these sums have 0.65 states per eV and atom at the Fermi level.", "The resistivity times λ is 14.4 × 10⁻¹⁶ Ω m² in the ab plane and 23.4 along c, with a harmonic mean of 16.5."]}, "run_times": {"this_property": ["r²SCAN single point with band energies (10 atoms, 144 k-points, bands at 44 k-points): 22 s on 4 vCPUs (AMD EPYC).", "r²SCAN single point with band energies, 4 runs (10 atoms, 144 k-points): from 10 s (bands at 200 k-points) to 30 s (bands at 320 k-points) on 16 vCPUs (AMD EPYC), summing to 72 s.", "BoltzTraP2, band interpolation and Boltzmann transport, 3 runs (10 atoms, 11 bands): from 9 s (44 irreducible k-points) to 12 s (200 irreducible k-points) on 4 vCPUs (Intel Xeon), summing to 32 s.", "Together these used 23 vCPU-minutes."]}}